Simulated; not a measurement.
{"formula": "Ag3NbS4", "space_group": "P-43m", "property": "point defect", "of": {"defect": "S vacancy"}, "method": {"name": "HSE06 supercell at one k-point, with the atoms held where r²SCAN+rVV10 left them after a search in PBEsol, and corrected for its size", "program": "VASP 6.6.1, with our DFT code for the band gap and the permittivities, and pydefect 0.10.1 for the correction", "known_error": "Seven anion vacancies' levels were 0.5 eV from measured ones on average."}, "notes": ["Charges from +2 to −2 were calculated, in a supercell of 48 atoms whose images lie 10.4 Å apart. There, at one mean-value k-point, away from Γ, VASP relaxed eleven defect structures with PBEsol, and then, with r²SCAN+rVV10, the best at each charge that the defect held. A relaxation stops, often at its first step in the second functional, once it is predicted to gain under 4 meV more in the first or 8 meV in the second, and that gain is counted. One that runs out of steps may have up to 50 meV left. The size correction (after Kumagai and Oba) uses a static permittivity of 5.2.", "The remaining notes are on the crystal's structure and ground state.", "r²SCAN+rVV10 puts Cu's and Ag's filled d levels too high, so such a compound's gap is typically 0.6 to 1.1 eV too narrow, and can close."], "caution": "Some of these results are doubtful; see the notes after them.", "structure": {"cell": {"a": 5.988}, "sites": [["Ag", "3c", 0, 0.5, 0.5], ["Nb", "1b", 0.5, 0.5, 0.5], ["S", "4e", 0.2741, 0.2741, 0.2741]], "relaxed_in": "r²SCAN+rVV10", "starting_structure": "a calculated one, made by putting other elements into a structure from the Materials Project or the Crystallography Open Database and relaxing it with the learned potential PET-OMat"}, "values": {"host_band_gap_eV": 2.56, "stable_charges": [0, -1], "transition_levels": [{"charges": "0/-1", "above_valence_band_eV": 2.46, "below_conduction_band_eV": 0.1}]}, "ground_state": {"method": "r²SCAN+rVV10", "program": "our DFT code", "energy_above_hull_meV_per_atom": 41, "magnetic_order": "none"}, "notes_on_the_results": {"notes": ["VASP then ran HSE06 on four of the defect's structures and on the perfect cell, with the atoms held. Those are the states that were stable in r²SCAN or might become so, and the hybrid hasn't tested any other charge. The valence-band top is the perfect cell's highest level, moved by r²SCAN's step from its k-point to the true top, and the gap of 2.6 eV is HSE06's by our DFT code.", "As the Fermi level rises through the gap, the defect's charge goes from 0 to −1. (0/−1) lies 2.46 eV above the valence-band top and 0.10 eV below the conduction-band bottom. No positive state was found to be stable in the gap (though the crossing (+1/0) lies only 0.06 eV inside the valence band).", "Counting from the valence-band top, the study from r²SCAN+rVV10's energies, in the same gap, has (0/−1) at 2.31 eV.", "At a charge of 0, its nearest Nb (at first 2.34 Å away) moves about 0.2 Å outwards, and its 3 nearest Ag (at first 2.52 Å away) move about 0.75 Å inwards. At a charge of −1, with one unpaired electron and 60% of the atoms' spin on one Nb, its nearest Nb (at first 2.34 Å away) moves about 0.1 Å outwards, and its 3 nearest Ag (at first 2.52 Å away) move by 0.7 to 0.9 Å inwards.", "The level (0/−1) lies so near the conduction-band bottom that the charge −1 may not be stable. HSE06 often makes so wide a gap too narrow, by a few tenths of an eV or, in the widest, by over 2 eV, so levels may lie further from one edge or both than is given, and one just inside the true gap may be missed."]}, "run_times": {"this_property": ["Our DFT code, r²SCAN single point, 2 runs (8 atoms): 8 s (54 k-points) and 12 s (256 k-points) on 4 vCPUs (AMD EPYC).", "Our DFT code, r²SCAN single point with band energies, 2 runs (8 atoms, 54 k-points): 11 s (bands at 19 k-points) and 13 s (bands at 13 k-points) on 4 vCPUs (AMD EPYC).", "Our DFT code, HSE06 single point with band energies (8 atoms, 54 k-points, bands at 2 k-points): 43 s on 16 vCPUs (AMD EPYC).", "Our DFT code, r²SCAN single point with band energies (8 atoms, 5×5×5 k-mesh, bands at 4 k-points): 6 s on 4 vCPUs (Intel Xeon).", "Our DFT code, r²SCAN DFPT Γ-point phonons, permittivity and Born charges with their ground state (8 atoms, 5×5×5 k-mesh, further k-points of its own for the field's response): 26 s on 16 vCPUs (AMD EPYC).", "pydefect, finite-size charge corrections, 16 runs: 2 to 3 s each on 4 vCPUs (AMD EPYC), summing to 37 s.", "Its runs, timed or not, include those on the perfect crystal, and the semilocal search for the defect's structures."]}}